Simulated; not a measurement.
{"formula": "Cs2NbV3F12", "space_group": "R-3m", "property": "magnetic ground state among collinear orders", "method": {"name": "r²SCAN+U (U = 1 eV on V)", "program": "dft", "known_error": "On oxides and halides with a U in our tests, it told rightly whether a magnet has a net moment or is an antiferromagnet in 158 of 184, missed measured ordered moments by 0.3 μB on average, and gave an order to 10 of 11 that really have none. Its competing phases and elements may have used any of our builds. Put on one zero, their energies agreed within 0.13 meV per atom in nine of ten, but about one magnetic run in fifty ended in another state."}, "notes": ["The moments are spins alone, and a site's is that within a sphere whose radius is about 0.4 of its atom's shortest bond. That holds only a third to three quarters of a 4d or 5d ion's spin."], "caution": "Some of these results are doubtful; see the notes after them.", "structure": {"cell": {"a": 7.573, "c": 18.319}, "sites": [["Cs", "6c", 0, 0, 0.3891], ["Nb", "3a", 0, 0, 0], ["V", "9d", 0.5, 0, 0.5], ["F", "18h", 0.1329, 0.8671, 0.9429], ["F", "18h", 0.1321, 0.8679, 0.1859]], "relaxed_in": "r²SCAN+U (U = 1 eV on V)", "starting_structure": "a calculated one from the Alexandria database"}, "values": {"magnetic_order": "ferromagnetic", "kind_of_order_is_decided_in_this_method": true, "net_moment_μB_per_formula_unit": 10.0, "magnetisation_T": 0.38, "site_moments_μB": {"Nb": 0.82, "V": 2.12}, "list_of_orders": [{"order": "parallel spins", "energy_meV_per_magnetic_atom": 0}, {"order": "spins opposed in 1/6 of the Nb–V pairs at 3.76 Å, 1/3 of the V–V pairs at 3.79 Å and 1/3 at 6.49 Å", "energy_meV_per_magnetic_atom": 11.0}, {"order": "spins opposed in half of the Nb–V pairs at 3.76 Å, none of the V–V pairs at 3.79 Å and all at 6.49 Å", "energy_meV_per_magnetic_atom": 22}]}, "ground_state": {"method": "r²SCAN+U", "program": "dft", "energy_above_hull_meV_per_atom": 37}, "notes_on_the_results": {"notes": ["By their coarse meshes of k-points, the list's energies can be several meV off.", "This is the lowest state found from nine collinear starts. The list's distances and energies, per Nb or V atom, are from rougher runs with fewer k-points, on the structure relaxed from parallel spins. With the two compared states relaxed and with the full k-points, the best other state lies 7.5 meV per Nb or V atom higher. The list leaves out further states, from +23 up.", "The Nb ions lie on a symmetry axis and, by a rough count from the net moment, may have their d level partly filled, and no run started from a Jahn–Teller distortion that alternates from ion to ion. So r²SCAN+U could have missed a gap that needs such a distortion, or an order of the orbitals or charges.", "The electrons with a U may settle in several states, and this is the lowest that a search found in this cell.", "The crystal has moments on Nb, which has no U, and in our tests on such compounds so narrow a gap in r²SCAN+U was typically a seventh of HSE06's."]}}